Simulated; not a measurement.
{"formula": "Hf3N4", "space_group": "I-43d", "property": "the elastic constants, and the bulk, shear and Young's moduli", "method": {"name": "small strains, starting from the crystal as relaxed in rVV10", "program": "VASP 6.6.1", "run_in": "rVV10", "as_run": ["VASP strained the relaxed crystal, in rVV10."], "in_general": "The cell is strained slightly along each independent direction, its atoms are relaxed, and the elastic constants are read from the stresses, in the ground state's own method and magnetic order. The moduli are Hill's means for a dense polycrystal at 0 K. They say how a perfect crystal gives at first, and nothing of when it yields or breaks. Our DFT code, VASP or ABINIT gives the forces and stresses, and our own scripts fit the constants to them. Outside our DFT code they also relax the atoms, and they correct VASP's stress for its cutoff."}, "notes": ["VASP strained the relaxed crystal, in rVV10."], "values": {"bulk_modulus_in_GPa": 202, "shear_modulus_in_GPa": 108, "Young's_modulus_in_GPa": 276}, "structure": {"cell": {"a": 6.785}, "sites": [["Hf", "12a", 0.375, 0, 0.25], ["N", "16c", 0.0654, 0.0654, 0.0654]], "relaxed_in": "rVV10", "starting_structure": "a measured one from the Crystallography Open Database"}, "notes_on_the_results": {"notes": ["Elastic constants in GPa (atoms relaxed under strains of about 1%): C₁₁ = 371, C₁₂ = 117, C₄₄ = 97.4.", "A polycrystal, by Hill's mean: bulk modulus 202 GPa, shear modulus 108 GPa, Young's modulus 276 GPa, Poisson's ratio 0.27."]}, "run_times": {"this_calculation": ["The learned potential PET-OMat, finite-difference Hessian to precondition DFT's relaxation, 3 runs (14 atoms): 7 to 10 s each on 4 vCPUs (AMD EPYC), summing to 27 s.", "VASP, rVV10 relaxation in a fixed cell for the elastic constants, 3 runs (14 atoms, 5×5×5 k-mesh): from 52 s (2 steps) to 3.2 min (4 steps) on 16 vCPUs (AMD EPYC), summing to 7.1 min.", "Together these used 1.9 vCPU-hours."]}}